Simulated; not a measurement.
{"formula": "AgMg(CO3)2", "space_group": "P-1", "property": "band gap", "method": {"name": "HSE06, without phonons or spin–orbit coupling", "program": "dft", "known_error": "We have no test on such magnets, and in our tests on 44 magnetic insulators of 3d metals HSE06 missed the measured gap by 0.7 eV on average."}, "notes": ["Whether the gap is direct is judged in the zone of the magnetic cell, which is twice as large as the crystal's primitive cell and folds its bands.", "The remaining notes are on the crystal's structure and ground state.", "r²SCAN can choose the wrong magnetic order, or give one to a crystal that really has none."], "structure": {"cell": {"a": 4.727, "b": 4.796, "c": 5.708, "alpha": 88.63, "beta": 67.77, "gamma": 61.79}, "sites": [["Ag", "1a", 0, 0, 0], ["Mg", "1g", 0, 0.5, 0.5], ["C", "2i", 0.4693, 0.7799, 0.2659], ["O", "2i", 0.2317, 0.0572, 0.2528], ["O", "2i", 0.2439, 0.2466, 0.7366], ["O", "2i", 0.427, 0.5388, 0.2792]], "relaxed_in": "r²SCAN", "starting_structure": "a calculated one from the Alexandria database"}, "values": {"band_gap_eV": 1.99, "gap_type": "indirect", "least_direct_gap_eV": 2.1, "sizes_of_the_largest_moments_within_atomic_spheres_μB": {"Ag": 0.54}}, "ground_state": {"method": "r²SCAN", "program": "dft", "energy_above_hull_meV_per_atom": 7, "band_gap_eV": 0.66, "magnetic_order": "antiferromagnetic"}, "notes_on_the_results": {"notes": ["The remaining notes are on the crystal's structure and ground state.", "The crystal's relaxation began in space group R-3 with 10 atoms in the primitive cell, and didn't keep that symmetry."]}, "run_times": {"this_property": ["HSE06 single point with band energies (20 atoms, 45 k-points, bands at 9 k-points, spin-polarised): 53 s on 16 vCPUs (AMD EPYC)."]}}